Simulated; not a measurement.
{"formula": "DyHoMgS4", "space_group": "Imma", "property": "effective masses", "method": {"name": "r²SCAN without spin–orbit coupling or phonons, as the bare bands' conductivity masses, averaged over each edge's carriers at 300 K", "program": "Our DFT code and BoltzTraP2 26.3.1", "known_error": "We have no test with 4f electrons in the core, and in our tests against HSE06 with spin–orbit coupling, r²SCAN's mean masses were 8% off for the electrons of 12 semiconductors and 13% off for the holes of nine, which were mostly too light."}, "notes": ["A carrier's mass is the harmonic mean over directions.", "The distance to the next band is the least at one k-point, among the states within 0.1 eV of the edge.", "Real 4f levels, which are left out, can lie within the gap, and then take the place of a band edge.", "The remaining notes are on the crystal's structure and ground state.", "Dy and Ho are calculated as trivalent, with their 4f electrons held in the core, so those moments and levels are left out. Their PAW files are pslibrary's, regenerated with an added f projector that was set by agreement with VASP.", "The gap in r²SCAN is usually too narrow, but the 4f levels that are left out, above all Pr's and Tb's, can really lie inside a wide gap, and make the real one narrower still."], "structure": {"cell": {"a": 7.849, "b": 7.858, "c": 11.107}, "sites": [["Dy", "4a", 0, 0, 0], ["Ho", "4c", 0.25, 0.25, 0.25], ["Mg", "4e", 0, 0.25, 0.625], ["S", "8h", 0, 0.0101, 0.2459], ["S", "8i", 0.2415, 0.25, 0.0052]], "relaxed_in": "r²SCAN", "starting_structure": "a calculated one from the Alexandria database"}, "values": {"electron_mass_mₑ": 0.47, "electron_masses_by_direction_mₑ": {"along a": 0.46, "along c": 0.47, "along b": 0.47}, "electron_density_of_states_mass_mₑ": 0.45, "effective_density_of_conduction_states_at_300_K_per_cm3": 7.5e+18, "conduction_bottom_at": "Γ", "distance_to_the_next_conduction_band_eV": 0.42, "hole_mass_mₑ": 1.2, "hole_masses_by_direction_mₑ": {"along b": 1.2, "along c": 1.2, "along a": 1.3}, "hole_density_of_states_mass_mₑ": 2.7, "effective_density_of_valence_states_at_300_K_per_cm3": 1.1e+20, "valence_top_at": "Γ", "distance_to_the_next_valence_band_eV": 0.0}, "ground_state": {"method": "r²SCAN", "program": "our DFT code", "energy_above_hull_meV_per_atom": 8, "magnetic_order_without_4f_moments": "none"}, "notes_on_the_results": {"notes": ["Three bands meet at the valence top, to within 5 meV."]}, "run_times": {"this_property": ["Our DFT code, r²SCAN single point with band energies (14 atoms, 3×3×3 k-mesh, bands at 33 k-points): 14 s on 4 vCPUs (Intel Xeon).", "Our DFT code, r²SCAN single point with band energies, 5 runs (14 atoms, 3×3×3 k-mesh): from 8 s (bands at 254 k-points) to 25 s (bands at 320 k-points) on 16 vCPUs, summing to 78 s.", "BoltzTraP2, band interpolation and Boltzmann transport (14 atoms, 7 bands, 562 irreducible k-points): 12 s on 4 vCPUs (AMD EPYC).", "Together these used 23 vCPU-minutes."]}}